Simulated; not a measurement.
{"formula": "Ti4Ni2O", "space_group": "Fd-3m", "property": "relaxed structure and ground state", "method": {"name": "optB86b-vdW", "program": "VASP 6.6.1", "in_general": "The crystal is relaxed with density functional theory in VASP, a plane-wave PAW code, using optB86b-vdW, a nonlocal van der Waals functional, with spin. DFT starts from a learned potential's guess (PET-MAD or PET-OMat) where that lies near the starting structure, and from the starting structure too where the guess goes far. A few collinear magnetic orders are tried wherever a moment survives, and the relaxation keeps the starting symmetry unless such an order lowers it. All this is at 0 K, for perfectly ordered crystals, without zero-point energy, spin–orbit coupling or a Hubbard U. VASP gives the energies, forces and stresses, and our own optimiser moves the atoms and the cell, with the stress corrected for the finite cutoff."}, "structure": {"origin_choice": 2, "cell": {"a": 11.241}, "sites": [["Ti", "16c", 0, 0, 0], ["Ti", "48f", 0.4423, 0.125, 0.125], ["Ni", "32e", 0.212, 0.212, 0.212], ["O", "16d", 0.5, 0.5, 0.5]], "relaxed_in": "optB86b-vdW", "starting_structure": "a measured one from the Crystallography Open Database", "before_relaxation": {"space_group": "Fd-3m", "origin_choice": 2, "cell": {"a": 11.328}, "sites": [["Ti", "16c", 0, 0, 0], ["Ti", "48f", 0.437, 0.125, 0.125], ["Ni", "32e", 0.209, 0.209, 0.209], ["O", "16d", 0.5, 0.5, 0.5]]}}, "values": {"volume_Å3_per_atom": 12.68, "density_g_per_cm3": 6.08, "formation_energy_eV_per_atom": -1.139, "band_gap_eV": 0.0, "magnetic_order": "ferromagnetic", "net_spin_moment_μB_per_formula_unit": 0.49, "largest_atomic_spin_moment_μB": 0.07}, "measured": ["Measured at an unlisted temperature: a = 11.328 Å (Transactions of the Metallurgical Society of AIME 227, 674, 1963; COD 1527849). The relaxed volume is 2.3% smaller. In the measured cell, the relaxed fractional coordinates put every atom within 0.06 Å of its measured place."], "notes_on_the_results": {"notes": ["Relaxed Ti₄Ni₂O: space group Fd-3m, 28 atoms in the primitive cell, 12.68 Å³ per atom, 6.08 g/cm³", "Neighbours: Ti1 has 6 Ni at 2.46 Å and 6 Ti at 2.94 Å [icosahedron]. Ti2 has 2 O at 2.09 Å (144° apart), 4 Ni (2 at 2.60 and 2 at 2.94 Å) and 10 Ti (4 at 2.90, 2 at 2.94 and 4 at 3.01 Å). Ni has 9 Ti (3 at 2.46, 3 at 2.60 and 3 at 2.94 Å) and 3 Ni at 2.77 Å. O has 6 Ti at 2.09 Å [OTi₆ octahedron].", "Formation energy: −1.139 eV per atom, from ω-Ti (space group P6/mmm; optB86b-vdW puts this form 11 meV per atom lower than hcp Ti), ferromagnetic fcc Ni (space group Fm-3m) and O₂ molecules.", "Magnetism: undecided, since the lowest states are too close to rank with confidence. One has no moments, and the results here are for another, which is ferromagnetic, with a net moment of 0.49 μB per formula unit (μ₀M = 0.065 T). The pairs that O bridges at over 140° are Ti–O–Ti at 4.18 Å (180°). The moments within atomic spheres, whose radii are about 0.4 of each atom's shortest bond and so grow with it, are Ti2 0.07, Ni 0.06 μB. DFT often gives a metal weak moments that the real one lacks, so these may not be real.", "This is the lowest state found from eight collinear starts. On the structure relaxed from parallel spins, rougher runs with fewer k-points give the states these energies in meV per magnetic atom: parallel, 0; no moments, +0.2. With the full k-points, and relaxed only where that promised a gain, the best other state lies within 0.1 meV per magnetic atom of it. The atoms that count as magnetic here are 3/4 of the Ti and all of the Ni.", "Band gap (optB86b-vdW): none, so it is a metal. The density of states at the Fermi level, averaged over about 0.1 eV, is 1.28 per eV per atom. Its spin polarisation is 25%, in favour of the majority spin."]}, "run_times": {"this_calculation": ["VASP, optB86b-vdW single point, 11 runs: from 2.4 min (28 atoms, 16 k-points, spin-polarised, light settings) to 70 min (56 atoms, 32 k-points, spin-polarised, light settings) on 32 vCPUs, summing to 2.4 h.", "The learned potential PET-OMat, finite-difference Hessian to precondition DFT's relaxation (28 atoms): 12 s on 4 vCPUs (AMD EPYC).", "VASP, optB86b-vdW relaxation (28 atoms, 4×4×4 k-mesh, spin-polarised, 4 steps): 13 min on 32 vCPUs (AMD EPYC).", "VASP, optB86b-vdW single point with band energies (28 atoms, 5×5×5 k-mesh, bands at 32 k-points, spin-polarised): 33 min on 32 vCPUs (Intel Xeon).", "Together these used 101 vCPU-hours."]}}